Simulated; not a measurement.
{"series": "Single H atoms in oxygen vacancies in amorphous In–Ga–Zn oxides with In:Ga = 5:1", "what_changes": "Zn's share of the cations, and the rate of cooling where the members' names differ in it", "about": "These values are gathered from the members' own records, and the series may have further members that aren't given here. A pair of members is compared in the methods that have both. The methods disagree on it if two put it in opposite orders, each by more than any stated margin, and it's otherwise too close to tell if one is within that margin. Signs are counted likewise. A percentage is null where the mean size is within the margin. Agreement between methods doesn't show that they're right.", "quantities": [{"quantity": "the share of sites that aren't at charge +1 with the Fermi level at the conduction edge, before any hop, in %", "methods_and_checks": ["Plane-wave PAW DFT, in periodic amorphous cells of about 72 metal atoms that a learned potential quenched and r²SCAN relaxed. r²SCAN found the structures, and the hybrids are single points there. DD-PBE0 has 1/ε∞ of exact exchange, and HISS is a double range-separated hybrid. \"HSE06, relaxed\" is no single point, but has each structure converged again in HSE06. At each charge DFT relaxed starting structures about the site, and for a full shell that stayed there a learned potential proposed more. The lowest form at the site was taken, which needn't be the lowest in the cell. Where hops were searched, it then settled, step by step, into any lower minimum that it reaches with its electrons kept, either over less than 0.2 eV or, if that minimum is no hop away, by a way no higher than its lowest hop. Values are for the settled form unless they say otherwise. Only forms with the H on metal were searched, and a hydroxyl beside trapped electrons may lie lower. Further electrons count as the defect's if a metal within 4.2 Å of the H has a good share of them, so their trap may be a new bond beside it. Some starts at −1 moved metals or an O by 1 to 3 Å to make room for one, and how fast such a form arises is unknown. The learned potential followed up only the first round of those starts, and only where that gave a new or lower form. A formation energy has the Fermi level at the conduction edge, counts O from ½O₂ and H from ½H₂ at rest, and has Kumagai and Oba's correction for a charge's images. A level (q/q′) is the Fermi level at which those charges tie. Levels are counted from the same method's conduction edge in the perfect cell, with its atoms at rest, so a negative one is in the gap and a positive one in the band. A site that traps nothing in r²SCAN counts as a donor in the hybrids too, in which no search was made. From each method's conduction edge, 29 levels lay on average 0.57 eV higher in r²SCAN than in the RPA with G₀W₀'s edge, and 0.40 higher in HSE06 (19 and 14% of G₀W₀'s gap). DD-PBE0's and HISS's differed from the RPA's by 2 and 5% of it (root mean squares), though their gaps are 17% wider. In a larger sample r²SCAN's offset from the RPA was about 60% greater in Ga₂O₃ than in In-rich films, and HSE06's 35% (from seven and eight levels), so both probably understate a fall in levels with Ga. Shallow forms may ionise in a larger cell, and are commonest in films with little Ga. We found no measured thermodynamic level or formation energy of this defect in an amorphous film, so those and their trends with composition are unchecked. In crystalline ZnO, r²SCAN makes H on an O site a shallow donor, as is observed. Five of hydrogen's harmonic wavenumbers in crystalline ZnO and In₂O₃ were 5.3% from measured ones in r²SCAN (root mean square, with the stretches' anharmonicity taken out), which just misses our bar of 5%. This defect's two were 8% low and 5% high. HSE06's gap of amorphous InGaZnO₄ is 21% under measured ones, and DD-PBE0's and HISS's are 8 to 9% over."], "members": [{"member": "In:Ga:Zn = 5:1:3, cooled at 10 K/ps", "note": "Of 18 sites.", "r²SCAN": 0.0, "HSE06": 0.0, "DD-PBE0": 0.0, "HISS": 0.0}, {"member": "In:Ga:Zn = 5:1:6, cooled at 10 K/ps", "note": "Of 21 sites.", "r²SCAN": 0.0, "HSE06": 0.0, "DD-PBE0": 5.0, "HISS": 5.0}], "agreement": {"margin": 16.0, "all methods": {"on_each_member's_sign": {"agree": 0, "disagree": 0, "too_close_to_tell": 2}, "on_each_pair's_order": {"agree": 0, "disagree": 0, "too_close_to_tell": 1}}, "HSE06 against r²SCAN": {"on_each_member's_sign": {"agree": 0, "disagree": 0, "too_close_to_tell": 2}, "on_each_pair's_order": {"agree": 0, "disagree": 0, "too_close_to_tell": 1}, "mean_difference": 0.0, "mean_absolute_difference_as_percent_of_the_mean_size": null, "mean_absolute_difference_in_changes_between_members_as_percent_of_their_mean_size": null}, "DD-PBE0 against r²SCAN": {"on_each_member's_sign": {"agree": 0, "disagree": 0, "too_close_to_tell": 2}, "on_each_pair's_order": {"agree": 0, "disagree": 0, "too_close_to_tell": 1}, "mean_difference": 2.5, "mean_absolute_difference_as_percent_of_the_mean_size": null, "mean_absolute_difference_in_changes_between_members_as_percent_of_their_mean_size": null}, "HISS against r²SCAN": {"on_each_member's_sign": {"agree": 0, "disagree": 0, "too_close_to_tell": 2}, "on_each_pair's_order": {"agree": 0, "disagree": 0, "too_close_to_tell": 1}, "mean_difference": 2.5, "mean_absolute_difference_as_percent_of_the_mean_size": null, "mean_absolute_difference_in_changes_between_members_as_percent_of_their_mean_size": null}}}, {"quantity": "the mean over sites of the level (+1/−1) from the conduction edge, in eV", "methods_and_checks": ["Plane-wave PAW DFT, in periodic amorphous cells of about 72 metal atoms that a learned potential quenched and r²SCAN relaxed. r²SCAN found the structures, and the hybrids are single points there. DD-PBE0 has 1/ε∞ of exact exchange, and HISS is a double range-separated hybrid. \"HSE06, relaxed\" is no single point, but has each structure converged again in HSE06. At each charge DFT relaxed starting structures about the site, and for a full shell that stayed there a learned potential proposed more. The lowest form at the site was taken, which needn't be the lowest in the cell. Where hops were searched, it then settled, step by step, into any lower minimum that it reaches with its electrons kept, either over less than 0.2 eV or, if that minimum is no hop away, by a way no higher than its lowest hop. Values are for the settled form unless they say otherwise. Only forms with the H on metal were searched, and a hydroxyl beside trapped electrons may lie lower. Further electrons count as the defect's if a metal within 4.2 Å of the H has a good share of them, so their trap may be a new bond beside it. Some starts at −1 moved metals or an O by 1 to 3 Å to make room for one, and how fast such a form arises is unknown. The learned potential followed up only the first round of those starts, and only where that gave a new or lower form. A formation energy has the Fermi level at the conduction edge, counts O from ½O₂ and H from ½H₂ at rest, and has Kumagai and Oba's correction for a charge's images. A level (q/q′) is the Fermi level at which those charges tie. Levels are counted from the same method's conduction edge in the perfect cell, with its atoms at rest, so a negative one is in the gap and a positive one in the band. A site that has no such form, as one that traps nothing, has no value. Two sites of a cell that give the same values, as where they lead to one form, count once. The methods share their sites, so they can agree on a difference that is only the sites' scatter, and the margin is only about one standard error of a difference. From each method's conduction edge, 29 levels lay on average 0.57 eV higher in r²SCAN than in the RPA with G₀W₀'s edge, and 0.40 higher in HSE06 (19 and 14% of G₀W₀'s gap). DD-PBE0's and HISS's differed from the RPA's by 2 and 5% of it (root mean squares), though their gaps are 17% wider. In a larger sample r²SCAN's offset from the RPA was about 60% greater in Ga₂O₃ than in In-rich films, and HSE06's 35% (from seven and eight levels), so both probably understate a fall in levels with Ga. Shallow forms may ionise in a larger cell, and are commonest in films with little Ga. We found no measured thermodynamic level or formation energy of this defect in an amorphous film, so those and their trends with composition are unchecked. In crystalline ZnO, r²SCAN makes H on an O site a shallow donor, as is observed. Five of hydrogen's harmonic wavenumbers in crystalline ZnO and In₂O₃ were 5.3% from measured ones in r²SCAN (root mean square, with the stretches' anharmonicity taken out), which just misses our bar of 5%. This defect's two were 8% low and 5% high. HSE06's gap of amorphous InGaZnO₄ is 21% under measured ones, and DD-PBE0's and HISS's are 8 to 9% over."], "members": [{"member": "In:Ga:Zn = 5:1:3, cooled at 10 K/ps", "note": "Over 16 of 18 sites, with a standard error of about 0.05. At 11 of those 16 sites it rests on a form that is shallow in r²SCAN, with a filled level over the conduction edge or within 0.3 eV of it, and half or more of such forms ionised in a larger cell.", "r²SCAN": 1.07, "HSE06": 0.9, "DD-PBE0": 0.58, "HISS": 0.61, "HSE06, relaxed": 0.85}, {"member": "In:Ga:Zn = 5:1:6, cooled at 10 K/ps", "note": "Over 18 of 21 sites, with a standard error of about 0.06. At 3 of the film's sites the form at charge −1 lies over 1 eV above another trap that its search found, and such sites raise the mean. At 15 of those 18 sites it rests on a form that is shallow in r²SCAN, with a filled level over the conduction edge or within 0.3 eV of it, and half or more of such forms ionised in a larger cell.", "r²SCAN": 1.05, "HSE06": 0.88, "DD-PBE0": 0.56, "HISS": 0.61, "HSE06, relaxed": 0.84}], "agreement": {"margin": 0.09, "all methods": {"on_each_member's_sign": {"agree": 2, "disagree": 0}, "on_each_pair's_order": {"agree": 0, "disagree": 0, "too_close_to_tell": 1}}, "HSE06 against r²SCAN": {"on_each_member's_sign": {"agree": 2, "disagree": 0}, "on_each_pair's_order": {"agree": 0, "disagree": 0, "too_close_to_tell": 1}, "mean_difference": -0.17, "mean_absolute_difference_as_percent_of_the_mean_size": 16.0, "mean_absolute_difference_in_changes_between_members_as_percent_of_their_mean_size": null}, "DD-PBE0 against r²SCAN": {"on_each_member's_sign": {"agree": 2, "disagree": 0}, "on_each_pair's_order": {"agree": 0, "disagree": 0, "too_close_to_tell": 1}, "mean_difference": -0.49, "mean_absolute_difference_as_percent_of_the_mean_size": 46.2, "mean_absolute_difference_in_changes_between_members_as_percent_of_their_mean_size": null}, "HISS against r²SCAN": {"on_each_member's_sign": {"agree": 2, "disagree": 0}, "on_each_pair's_order": {"agree": 0, "disagree": 0, "too_close_to_tell": 1}, "mean_difference": -0.45, "mean_absolute_difference_as_percent_of_the_mean_size": 42.5, "mean_absolute_difference_in_changes_between_members_as_percent_of_their_mean_size": null}, "HSE06, relaxed against r²SCAN": {"on_each_member's_sign": {"agree": 2, "disagree": 0}, "on_each_pair's_order": {"agree": 0, "disagree": 0, "too_close_to_tell": 1}, "mean_difference": -0.215, "mean_absolute_difference_as_percent_of_the_mean_size": 20.3, "mean_absolute_difference_in_changes_between_members_as_percent_of_their_mean_size": null}}}, {"quantity": "the mean over sites of the level (+1/−1) from the conduction edge once each charge has made the most downhill of its lowest few hops, if any, in eV", "methods_and_checks": ["Plane-wave PAW DFT, in periodic amorphous cells of about 72 metal atoms that a learned potential quenched and r²SCAN relaxed. r²SCAN found the structures, and the hybrids are single points there. DD-PBE0 has 1/ε∞ of exact exchange, and HISS is a double range-separated hybrid. \"HSE06, relaxed\" is no single point, but has each structure converged again in HSE06. At each charge DFT relaxed starting structures about the site, and for a full shell that stayed there a learned potential proposed more. The lowest form at the site was taken, which needn't be the lowest in the cell. Where hops were searched, it then settled, step by step, into any lower minimum that it reaches with its electrons kept, either over less than 0.2 eV or, if that minimum is no hop away, by a way no higher than its lowest hop. Values are for the settled form unless they say otherwise. Only forms with the H on metal were searched, and a hydroxyl beside trapped electrons may lie lower. Further electrons count as the defect's if a metal within 4.2 Å of the H has a good share of them, so their trap may be a new bond beside it. Some starts at −1 moved metals or an O by 1 to 3 Å to make room for one, and how fast such a form arises is unknown. The learned potential followed up only the first round of those starts, and only where that gave a new or lower form. A formation energy has the Fermi level at the conduction edge, counts O from ½O₂ and H from ½H₂ at rest, and has Kumagai and Oba's correction for a charge's images. A level (q/q′) is the Fermi level at which those charges tie. Levels are counted from the same method's conduction edge in the perfect cell, with its atoms at rest, so a negative one is in the gap and a positive one in the band. A site that has no such form, as one that traps nothing, has no value. Two sites of a cell that give the same values, as where they lead to one form, count once. The methods share their sites, so they can agree on a difference that is only the sites' scatter, and the margin is only about one standard error of a difference. From each method's conduction edge, 29 levels lay on average 0.57 eV higher in r²SCAN than in the RPA with G₀W₀'s edge, and 0.40 higher in HSE06 (19 and 14% of G₀W₀'s gap). DD-PBE0's and HISS's differed from the RPA's by 2 and 5% of it (root mean squares), though their gaps are 17% wider. In a larger sample r²SCAN's offset from the RPA was about 60% greater in Ga₂O₃ than in In-rich films, and HSE06's 35% (from seven and eight levels), so both probably understate a fall in levels with Ga. Shallow forms may ionise in a larger cell, and are commonest in films with little Ga. We found no measured thermodynamic level or formation energy of this defect in an amorphous film, so those and their trends with composition are unchecked. In crystalline ZnO, r²SCAN makes H on an O site a shallow donor, as is observed. Five of hydrogen's harmonic wavenumbers in crystalline ZnO and In₂O₃ were 5.3% from measured ones in r²SCAN (root mean square, with the stretches' anharmonicity taken out), which just misses our bar of 5%. This defect's two were 8% low and 5% high. HSE06's gap of amorphous InGaZnO₄ is 21% under measured ones, and DD-PBE0's and HISS's are 8 to 9% over."], "members": [{"member": "In:Ga:Zn = 5:1:3, cooled at 10 K/ps", "note": "Over 17 of 18 sites, with a standard error of about 0.06. At 13 of those 17 sites it rests on a form that is shallow in r²SCAN, with a filled level over the conduction edge or within 0.3 eV of it, and half or more of such forms ionised in a larger cell.", "r²SCAN": 1.23, "HSE06": 1.08, "DD-PBE0": 0.76, "HISS": 0.75, "HSE06, relaxed": 1.04}, {"member": "In:Ga:Zn = 5:1:6, cooled at 10 K/ps", "note": "Over 17 of 21 sites, with a standard error of about 0.07. At 3 of the film's sites the form at charge −1 lies over 1 eV above another trap that its search found, and such sites raise the mean. At 15 of those 17 sites it rests on a form that is shallow in r²SCAN, with a filled level over the conduction edge or within 0.3 eV of it, and half or more of such forms ionised in a larger cell.", "r²SCAN": 1.18, "HSE06": 1.02, "DD-PBE0": 0.7, "HISS": 0.71, "HSE06, relaxed": 0.98}], "agreement": {"margin": 0.1, "all methods": {"on_each_member's_sign": {"agree": 2, "disagree": 0}, "on_each_pair's_order": {"agree": 0, "disagree": 0, "too_close_to_tell": 1}}, "HSE06 against r²SCAN": {"on_each_member's_sign": {"agree": 2, "disagree": 0}, "on_each_pair's_order": {"agree": 0, "disagree": 0, "too_close_to_tell": 1}, "mean_difference": -0.155, "mean_absolute_difference_as_percent_of_the_mean_size": 12.9, "mean_absolute_difference_in_changes_between_members_as_percent_of_their_mean_size": null}, "DD-PBE0 against r²SCAN": {"on_each_member's_sign": {"agree": 2, "disagree": 0}, "on_each_pair's_order": {"agree": 0, "disagree": 0, "too_close_to_tell": 1}, "mean_difference": -0.475, "mean_absolute_difference_as_percent_of_the_mean_size": 39.4, "mean_absolute_difference_in_changes_between_members_as_percent_of_their_mean_size": null}, "HISS against r²SCAN": {"on_each_member's_sign": {"agree": 2, "disagree": 0}, "on_each_pair's_order": {"agree": 0, "disagree": 0, "too_close_to_tell": 1}, "mean_difference": -0.475, "mean_absolute_difference_as_percent_of_the_mean_size": 39.4, "mean_absolute_difference_in_changes_between_members_as_percent_of_their_mean_size": null}, "HSE06, relaxed against r²SCAN": {"on_each_member's_sign": {"agree": 2, "disagree": 0}, "on_each_pair's_order": {"agree": 0, "disagree": 0, "too_close_to_tell": 1}, "mean_difference": -0.195, "mean_absolute_difference_as_percent_of_the_mean_size": 16.2, "mean_absolute_difference_in_changes_between_members_as_percent_of_their_mean_size": null}}}, {"quantity": "the mean over sites of the formation energy at charge +1, in eV", "methods_and_checks": ["Plane-wave PAW DFT, in periodic amorphous cells of about 72 metal atoms that a learned potential quenched and r²SCAN relaxed. r²SCAN found the structures, and the hybrids are single points there. DD-PBE0 has 1/ε∞ of exact exchange, and HISS is a double range-separated hybrid. \"HSE06, relaxed\" is no single point, but has each structure converged again in HSE06. At each charge DFT relaxed starting structures about the site, and for a full shell that stayed there a learned potential proposed more. The lowest form at the site was taken, which needn't be the lowest in the cell. Where hops were searched, it then settled, step by step, into any lower minimum that it reaches with its electrons kept, either over less than 0.2 eV or, if that minimum is no hop away, by a way no higher than its lowest hop. Values are for the settled form unless they say otherwise. Only forms with the H on metal were searched, and a hydroxyl beside trapped electrons may lie lower. Further electrons count as the defect's if a metal within 4.2 Å of the H has a good share of them, so their trap may be a new bond beside it. Some starts at −1 moved metals or an O by 1 to 3 Å to make room for one, and how fast such a form arises is unknown. The learned potential followed up only the first round of those starts, and only where that gave a new or lower form. A formation energy has the Fermi level at the conduction edge, counts O from ½O₂ and H from ½H₂ at rest, and has Kumagai and Oba's correction for a charge's images. A level (q/q′) is the Fermi level at which those charges tie. Levels are counted from the same method's conduction edge in the perfect cell, with its atoms at rest, so a negative one is in the gap and a positive one in the band. A site that has no such form, as one that traps nothing, has no value. Two sites of a cell that give the same values, as where they lead to one form, count once. The methods share their sites, so they can agree on a difference that is only the sites' scatter, and the margin is only about one standard error of a difference. From each method's conduction edge, 29 levels lay on average 0.57 eV higher in r²SCAN than in the RPA with G₀W₀'s edge, and 0.40 higher in HSE06 (19 and 14% of G₀W₀'s gap). DD-PBE0's and HISS's differed from the RPA's by 2 and 5% of it (root mean squares), though their gaps are 17% wider. In a larger sample r²SCAN's offset from the RPA was about 60% greater in Ga₂O₃ than in In-rich films, and HSE06's 35% (from seven and eight levels), so both probably understate a fall in levels with Ga. Shallow forms may ionise in a larger cell, and are commonest in films with little Ga. We found no measured thermodynamic level or formation energy of this defect in an amorphous film, so those and their trends with composition are unchecked. In crystalline ZnO, r²SCAN makes H on an O site a shallow donor, as is observed. Five of hydrogen's harmonic wavenumbers in crystalline ZnO and In₂O₃ were 5.3% from measured ones in r²SCAN (root mean square, with the stretches' anharmonicity taken out), which just misses our bar of 5%. This defect's two were 8% low and 5% high. HSE06's gap of amorphous InGaZnO₄ is 21% under measured ones, and DD-PBE0's and HISS's are 8 to 9% over."], "members": [{"member": "In:Ga:Zn = 5:1:3, cooled at 10 K/ps", "note": "Over 16 of 18 sites, with a standard error of about 0.09.", "r²SCAN": 2.85, "HSE06": 2.86, "DD-PBE0": 3.19, "HISS": 3.5, "HSE06, relaxed": 2.9}, {"member": "In:Ga:Zn = 5:1:6, cooled at 10 K/ps", "note": "Over 21 of 21 sites, with a standard error of about 0.07.", "r²SCAN": 2.6, "HSE06": 2.6, "DD-PBE0": 2.94, "HISS": 3.19, "HSE06, relaxed": 2.64}], "agreement": {"margin": 0.13, "all methods": {"on_each_member's_sign": {"agree": 2, "disagree": 0}, "on_each_pair's_order": {"agree": 1, "disagree": 0}}, "HSE06 against r²SCAN": {"on_each_member's_sign": {"agree": 2, "disagree": 0}, "on_each_pair's_order": {"agree": 1, "disagree": 0}, "mean_difference": 0.005, "mean_absolute_difference_as_percent_of_the_mean_size": 0.2, "mean_absolute_difference_in_changes_between_members_as_percent_of_their_mean_size": 4.0}, "DD-PBE0 against r²SCAN": {"on_each_member's_sign": {"agree": 2, "disagree": 0}, "on_each_pair's_order": {"agree": 1, "disagree": 0}, "mean_difference": 0.34, "mean_absolute_difference_as_percent_of_the_mean_size": 12.5, "mean_absolute_difference_in_changes_between_members_as_percent_of_their_mean_size": 0.0}, "HISS against r²SCAN": {"on_each_member's_sign": {"agree": 2, "disagree": 0}, "on_each_pair's_order": {"agree": 1, "disagree": 0}, "mean_difference": 0.62, "mean_absolute_difference_as_percent_of_the_mean_size": 22.8, "mean_absolute_difference_in_changes_between_members_as_percent_of_their_mean_size": 24.0}, "HSE06, relaxed against r²SCAN": {"on_each_member's_sign": {"agree": 2, "disagree": 0}, "on_each_pair's_order": {"agree": 1, "disagree": 0}, "mean_difference": 0.045, "mean_absolute_difference_as_percent_of_the_mean_size": 1.7, "mean_absolute_difference_in_changes_between_members_as_percent_of_their_mean_size": 4.0}}}, {"quantity": "the mean over sites of the formation energy at charge −1, in eV", "methods_and_checks": ["Plane-wave PAW DFT, in periodic amorphous cells of about 72 metal atoms that a learned potential quenched and r²SCAN relaxed. r²SCAN found the structures, and the hybrids are single points there. DD-PBE0 has 1/ε∞ of exact exchange, and HISS is a double range-separated hybrid. \"HSE06, relaxed\" is no single point, but has each structure converged again in HSE06. At each charge DFT relaxed starting structures about the site, and for a full shell that stayed there a learned potential proposed more. The lowest form at the site was taken, which needn't be the lowest in the cell. Where hops were searched, it then settled, step by step, into any lower minimum that it reaches with its electrons kept, either over less than 0.2 eV or, if that minimum is no hop away, by a way no higher than its lowest hop. Values are for the settled form unless they say otherwise. Only forms with the H on metal were searched, and a hydroxyl beside trapped electrons may lie lower. Further electrons count as the defect's if a metal within 4.2 Å of the H has a good share of them, so their trap may be a new bond beside it. Some starts at −1 moved metals or an O by 1 to 3 Å to make room for one, and how fast such a form arises is unknown. The learned potential followed up only the first round of those starts, and only where that gave a new or lower form. A formation energy has the Fermi level at the conduction edge, counts O from ½O₂ and H from ½H₂ at rest, and has Kumagai and Oba's correction for a charge's images. A level (q/q′) is the Fermi level at which those charges tie. Levels are counted from the same method's conduction edge in the perfect cell, with its atoms at rest, so a negative one is in the gap and a positive one in the band. A site that has no such form, as one that traps nothing, has no value. Two sites of a cell that give the same values, as where they lead to one form, count once. The methods share their sites, so they can agree on a difference that is only the sites' scatter, and the margin is only about one standard error of a difference. From each method's conduction edge, 29 levels lay on average 0.57 eV higher in r²SCAN than in the RPA with G₀W₀'s edge, and 0.40 higher in HSE06 (19 and 14% of G₀W₀'s gap). DD-PBE0's and HISS's differed from the RPA's by 2 and 5% of it (root mean squares), though their gaps are 17% wider. In a larger sample r²SCAN's offset from the RPA was about 60% greater in Ga₂O₃ than in In-rich films, and HSE06's 35% (from seven and eight levels), so both probably understate a fall in levels with Ga. Shallow forms may ionise in a larger cell, and are commonest in films with little Ga. We found no measured thermodynamic level or formation energy of this defect in an amorphous film, so those and their trends with composition are unchecked. In crystalline ZnO, r²SCAN makes H on an O site a shallow donor, as is observed. Five of hydrogen's harmonic wavenumbers in crystalline ZnO and In₂O₃ were 5.3% from measured ones in r²SCAN (root mean square, with the stretches' anharmonicity taken out), which just misses our bar of 5%. This defect's two were 8% low and 5% high. HSE06's gap of amorphous InGaZnO₄ is 21% under measured ones, and DD-PBE0's and HISS's are 8 to 9% over."], "members": [{"member": "In:Ga:Zn = 5:1:3, cooled at 10 K/ps", "note": "Over 18 of 18 sites, with a standard error of about 0.07. At 13 of those 18 sites it rests on a form that is shallow in r²SCAN, with a filled level over the conduction edge or within 0.3 eV of it, and half or more of such forms ionised in a larger cell.", "r²SCAN": 4.97, "HSE06": 4.63, "DD-PBE0": 4.33, "HISS": 4.69, "HSE06, relaxed": 4.59}, {"member": "In:Ga:Zn = 5:1:6, cooled at 10 K/ps", "note": "Over 18 of 21 sites, with a standard error of about 0.12. At 3 of the film's sites the form at charge −1 lies over 1 eV above another trap that its search found, and such sites raise the mean. At 15 of those 18 sites it rests on a form that is shallow in r²SCAN, with a filled level over the conduction edge or within 0.3 eV of it, and half or more of such forms ionised in a larger cell.", "r²SCAN": 4.67, "HSE06": 4.32, "DD-PBE0": 4.02, "HISS": 4.36, "HSE06, relaxed": 4.27}], "agreement": {"margin": 0.18, "all methods": {"on_each_member's_sign": {"agree": 2, "disagree": 0}, "on_each_pair's_order": {"agree": 1, "disagree": 0}}, "HSE06 against r²SCAN": {"on_each_member's_sign": {"agree": 2, "disagree": 0}, "on_each_pair's_order": {"agree": 1, "disagree": 0}, "mean_difference": -0.345, "mean_absolute_difference_as_percent_of_the_mean_size": 7.2, "mean_absolute_difference_in_changes_between_members_as_percent_of_their_mean_size": 3.3}, "DD-PBE0 against r²SCAN": {"on_each_member's_sign": {"agree": 2, "disagree": 0}, "on_each_pair's_order": {"agree": 1, "disagree": 0}, "mean_difference": -0.645, "mean_absolute_difference_as_percent_of_the_mean_size": 13.4, "mean_absolute_difference_in_changes_between_members_as_percent_of_their_mean_size": 3.3}, "HISS against r²SCAN": {"on_each_member's_sign": {"agree": 2, "disagree": 0}, "on_each_pair's_order": {"agree": 1, "disagree": 0}, "mean_difference": -0.295, "mean_absolute_difference_as_percent_of_the_mean_size": 6.1, "mean_absolute_difference_in_changes_between_members_as_percent_of_their_mean_size": 10.0}, "HSE06, relaxed against r²SCAN": {"on_each_member's_sign": {"agree": 2, "disagree": 0}, "on_each_pair's_order": {"agree": 1, "disagree": 0}, "mean_difference": -0.39, "mean_absolute_difference_as_percent_of_the_mean_size": 8.1, "mean_absolute_difference_in_changes_between_members_as_percent_of_their_mean_size": 6.7}}}, {"quantity": "the mean over sites of the trapped electrons' Kohn–Sham level, where it's the highest filled one, at charge −1, from the conduction edge, in eV", "methods_and_checks": ["Plane-wave PAW DFT, in periodic amorphous cells of about 72 metal atoms that a learned potential quenched and r²SCAN relaxed. r²SCAN found the structures, and the hybrids are single points there. DD-PBE0 has 1/ε∞ of exact exchange, and HISS is a double range-separated hybrid. \"HSE06, relaxed\" is no single point, but has each structure converged again in HSE06. At each charge DFT relaxed starting structures about the site, and for a full shell that stayed there a learned potential proposed more. The lowest form at the site was taken, which needn't be the lowest in the cell. Where hops were searched, it then settled, step by step, into any lower minimum that it reaches with its electrons kept, either over less than 0.2 eV or, if that minimum is no hop away, by a way no higher than its lowest hop. Values are for the settled form unless they say otherwise. Only forms with the H on metal were searched, and a hydroxyl beside trapped electrons may lie lower. Further electrons count as the defect's if a metal within 4.2 Å of the H has a good share of them, so their trap may be a new bond beside it. Some starts at −1 moved metals or an O by 1 to 3 Å to make room for one, and how fast such a form arises is unknown. The learned potential followed up only the first round of those starts, and only where that gave a new or lower form. A formation energy has the Fermi level at the conduction edge, counts O from ½O₂ and H from ½H₂ at rest, and has Kumagai and Oba's correction for a charge's images. A level (q/q′) is the Fermi level at which those charges tie. Levels are counted from the same method's conduction edge in the perfect cell, with its atoms at rest, so a negative one is in the gap and a positive one in the band. A site that has no such form, as one that traps nothing, has no value. Two sites of a cell that give the same values, as where they lead to one form, count once. The methods share their sites, so they can agree on a difference that is only the sites' scatter, and the margin is only about one standard error of a difference. From each method's conduction edge, 29 levels lay on average 0.57 eV higher in r²SCAN than in the RPA with G₀W₀'s edge, and 0.40 higher in HSE06 (19 and 14% of G₀W₀'s gap). DD-PBE0's and HISS's differed from the RPA's by 2 and 5% of it (root mean squares), though their gaps are 17% wider. In a larger sample r²SCAN's offset from the RPA was about 60% greater in Ga₂O₃ than in In-rich films, and HSE06's 35% (from seven and eight levels), so both probably understate a fall in levels with Ga. Shallow forms may ionise in a larger cell, and are commonest in films with little Ga. We found no measured thermodynamic level or formation energy of this defect in an amorphous film, so those and their trends with composition are unchecked. In crystalline ZnO, r²SCAN makes H on an O site a shallow donor, as is observed. Five of hydrogen's harmonic wavenumbers in crystalline ZnO and In₂O₃ were 5.3% from measured ones in r²SCAN (root mean square, with the stretches' anharmonicity taken out), which just misses our bar of 5%. This defect's two were 8% low and 5% high. HSE06's gap of amorphous InGaZnO₄ is 21% under measured ones, and DD-PBE0's and HISS's are 8 to 9% over."], "members": [{"member": "In:Ga:Zn = 5:1:3, cooled at 10 K/ps", "note": "Over 17 of 18 sites, with a standard error of about 0.06. It leaves out any site whose level is buried in the valence band in one of these methods, and so may be too shallow. At 13 of those 17 sites it rests on a form that is shallow in r²SCAN, with a filled level over the conduction edge or within 0.3 eV of it, and half or more of such forms ionised in a larger cell.", "r²SCAN": -0.12, "HSE06": -0.67, "DD-PBE0": -1.36, "HISS": -1.18, "HSE06, relaxed": -0.77}, {"member": "In:Ga:Zn = 5:1:6, cooled at 10 K/ps", "note": "Over 17 of 21 sites, with a standard error of about 0.08. It leaves out any site whose level is buried in the valence band in one of these methods, and so may be too shallow. At 15 of those 17 sites it rests on a form that is shallow in r²SCAN, with a filled level over the conduction edge or within 0.3 eV of it, and half or more of such forms ionised in a larger cell.", "r²SCAN": -0.05, "HSE06": -0.61, "DD-PBE0": -1.3, "HISS": -1.11, "HSE06, relaxed": -0.7}], "agreement": {"margin": 0.11, "all methods": {"on_each_member's_sign": {"agree": 1, "disagree": 0, "too_close_to_tell": 1}, "on_each_pair's_order": {"agree": 0, "disagree": 0, "too_close_to_tell": 1}}, "HSE06 against r²SCAN": {"on_each_member's_sign": {"agree": 1, "disagree": 0, "too_close_to_tell": 1}, "on_each_pair's_order": {"agree": 0, "disagree": 0, "too_close_to_tell": 1}, "mean_difference": -0.555, "mean_absolute_difference_as_percent_of_the_mean_size": null, "mean_absolute_difference_in_changes_between_members_as_percent_of_their_mean_size": null}, "DD-PBE0 against r²SCAN": {"on_each_member's_sign": {"agree": 1, "disagree": 0, "too_close_to_tell": 1}, "on_each_pair's_order": {"agree": 0, "disagree": 0, "too_close_to_tell": 1}, "mean_difference": -1.25, "mean_absolute_difference_as_percent_of_the_mean_size": null, "mean_absolute_difference_in_changes_between_members_as_percent_of_their_mean_size": null}, "HISS against r²SCAN": {"on_each_member's_sign": {"agree": 1, "disagree": 0, "too_close_to_tell": 1}, "on_each_pair's_order": {"agree": 0, "disagree": 0, "too_close_to_tell": 1}, "mean_difference": -1.06, "mean_absolute_difference_as_percent_of_the_mean_size": null, "mean_absolute_difference_in_changes_between_members_as_percent_of_their_mean_size": null}, "HSE06, relaxed against r²SCAN": {"on_each_member's_sign": {"agree": 1, "disagree": 0, "too_close_to_tell": 1}, "on_each_pair's_order": {"agree": 0, "disagree": 0, "too_close_to_tell": 1}, "mean_difference": -0.65, "mean_absolute_difference_as_percent_of_the_mean_size": null, "mean_absolute_difference_in_changes_between_members_as_percent_of_their_mean_size": null}}}, {"quantity": "the mean over sites of the energy of filling the same site's vacancy from H₂, from charge 0 to +1, for each H and with electrons at the conduction edge, in eV", "methods_and_checks": ["Plane-wave PAW DFT, in periodic amorphous cells of about 72 metal atoms that a learned potential quenched and r²SCAN relaxed. r²SCAN found the structures, and the hybrids are single points there. DD-PBE0 has 1/ε∞ of exact exchange, and HISS is a double range-separated hybrid. \"HSE06, relaxed\" is no single point, but has each structure converged again in HSE06. At each charge DFT relaxed starting structures about the site, and for a full shell that stayed there a learned potential proposed more. The lowest form at the site was taken, which needn't be the lowest in the cell. Where hops were searched, it then settled, step by step, into any lower minimum that it reaches with its electrons kept, either over less than 0.2 eV or, if that minimum is no hop away, by a way no higher than its lowest hop. Values are for the settled form unless they say otherwise. Only forms with the H on metal were searched, and a hydroxyl beside trapped electrons may lie lower. Further electrons count as the defect's if a metal within 4.2 Å of the H has a good share of them, so their trap may be a new bond beside it. Some starts at −1 moved metals or an O by 1 to 3 Å to make room for one, and how fast such a form arises is unknown. The learned potential followed up only the first round of those starts, and only where that gave a new or lower form. A formation energy has the Fermi level at the conduction edge, counts O from ½O₂ and H from ½H₂ at rest, and has Kumagai and Oba's correction for a charge's images. A level (q/q′) is the Fermi level at which those charges tie. Levels are counted from the same method's conduction edge in the perfect cell, with its atoms at rest, so a negative one is in the gap and a positive one in the band. A site that has no such form, as one that traps nothing, has no value. Two sites of a cell that give the same values, as where they lead to one form, count once. The methods share their sites, so they can agree on a difference that is only the sites' scatter, and the margin is only about one standard error of a difference. From each method's conduction edge, 29 levels lay on average 0.57 eV higher in r²SCAN than in the RPA with G₀W₀'s edge, and 0.40 higher in HSE06 (19 and 14% of G₀W₀'s gap). DD-PBE0's and HISS's differed from the RPA's by 2 and 5% of it (root mean squares), though their gaps are 17% wider. In a larger sample r²SCAN's offset from the RPA was about 60% greater in Ga₂O₃ than in In-rich films, and HSE06's 35% (from seven and eight levels), so both probably understate a fall in levels with Ga. Shallow forms may ionise in a larger cell, and are commonest in films with little Ga. We found no measured thermodynamic level or formation energy of this defect in an amorphous film, so those and their trends with composition are unchecked. In crystalline ZnO, r²SCAN makes H on an O site a shallow donor, as is observed. Five of hydrogen's harmonic wavenumbers in crystalline ZnO and In₂O₃ were 5.3% from measured ones in r²SCAN (root mean square, with the stretches' anharmonicity taken out), which just misses our bar of 5%. This defect's two were 8% low and 5% high. HSE06's gap of amorphous InGaZnO₄ is 21% under measured ones, and DD-PBE0's and HISS's are 8 to 9% over."], "members": [{"member": "In:Ga:Zn = 5:1:3, cooled at 10 K/ps", "note": "Over 13 of 18 sites, with a standard error of about 0.09.", "r²SCAN": -0.79, "HSE06": -0.58, "DD-PBE0": -0.28, "HISS": -0.45, "HSE06, relaxed": -0.54}, {"member": "In:Ga:Zn = 5:1:6, cooled at 10 K/ps", "note": "Over 19 of 21 sites, with a standard error of about 0.07.", "r²SCAN": -0.7, "HSE06": -0.49, "DD-PBE0": -0.18, "HISS": -0.34, "HSE06, relaxed": -0.44}], "agreement": {"margin": 0.13, "all methods": {"on_each_member's_sign": {"agree": 2, "disagree": 0}, "on_each_pair's_order": {"agree": 0, "disagree": 0, "too_close_to_tell": 1}}, "HSE06 against r²SCAN": {"on_each_member's_sign": {"agree": 2, "disagree": 0}, "on_each_pair's_order": {"agree": 0, "disagree": 0, "too_close_to_tell": 1}, "mean_difference": 0.21, "mean_absolute_difference_as_percent_of_the_mean_size": 28.2, "mean_absolute_difference_in_changes_between_members_as_percent_of_their_mean_size": null}, "DD-PBE0 against r²SCAN": {"on_each_member's_sign": {"agree": 2, "disagree": 0}, "on_each_pair's_order": {"agree": 0, "disagree": 0, "too_close_to_tell": 1}, "mean_difference": 0.515, "mean_absolute_difference_as_percent_of_the_mean_size": 69.1, "mean_absolute_difference_in_changes_between_members_as_percent_of_their_mean_size": null}, "HISS against r²SCAN": {"on_each_member's_sign": {"agree": 2, "disagree": 0}, "on_each_pair's_order": {"agree": 0, "disagree": 0, "too_close_to_tell": 1}, "mean_difference": 0.35, "mean_absolute_difference_as_percent_of_the_mean_size": 47.0, "mean_absolute_difference_in_changes_between_members_as_percent_of_their_mean_size": null}, "HSE06, relaxed against r²SCAN": {"on_each_member's_sign": {"agree": 2, "disagree": 0}, "on_each_pair's_order": {"agree": 0, "disagree": 0, "too_close_to_tell": 1}, "mean_difference": 0.255, "mean_absolute_difference_as_percent_of_the_mean_size": 34.2, "mean_absolute_difference_in_changes_between_members_as_percent_of_their_mean_size": null}}}, {"quantity": "the mean over sites of the energy of filling the same site's vacancy from H₂, from charge +2 to +1, for each H and with electrons at the conduction edge, in eV", "methods_and_checks": ["Plane-wave PAW DFT, in periodic amorphous cells of about 72 metal atoms that a learned potential quenched and r²SCAN relaxed. r²SCAN found the structures, and the hybrids are single points there. DD-PBE0 has 1/ε∞ of exact exchange, and HISS is a double range-separated hybrid. \"HSE06, relaxed\" is no single point, but has each structure converged again in HSE06. At each charge DFT relaxed starting structures about the site, and for a full shell that stayed there a learned potential proposed more. The lowest form at the site was taken, which needn't be the lowest in the cell. Where hops were searched, it then settled, step by step, into any lower minimum that it reaches with its electrons kept, either over less than 0.2 eV or, if that minimum is no hop away, by a way no higher than its lowest hop. Values are for the settled form unless they say otherwise. Only forms with the H on metal were searched, and a hydroxyl beside trapped electrons may lie lower. Further electrons count as the defect's if a metal within 4.2 Å of the H has a good share of them, so their trap may be a new bond beside it. Some starts at −1 moved metals or an O by 1 to 3 Å to make room for one, and how fast such a form arises is unknown. The learned potential followed up only the first round of those starts, and only where that gave a new or lower form. A formation energy has the Fermi level at the conduction edge, counts O from ½O₂ and H from ½H₂ at rest, and has Kumagai and Oba's correction for a charge's images. A level (q/q′) is the Fermi level at which those charges tie. Levels are counted from the same method's conduction edge in the perfect cell, with its atoms at rest, so a negative one is in the gap and a positive one in the band. A site that has no such form, as one that traps nothing, has no value. Two sites of a cell that give the same values, as where they lead to one form, count once. The methods share their sites, so they can agree on a difference that is only the sites' scatter, and the margin is only about one standard error of a difference. From each method's conduction edge, 29 levels lay on average 0.57 eV higher in r²SCAN than in the RPA with G₀W₀'s edge, and 0.40 higher in HSE06 (19 and 14% of G₀W₀'s gap). DD-PBE0's and HISS's differed from the RPA's by 2 and 5% of it (root mean squares), though their gaps are 17% wider. In a larger sample r²SCAN's offset from the RPA was about 60% greater in Ga₂O₃ than in In-rich films, and HSE06's 35% (from seven and eight levels), so both probably understate a fall in levels with Ga. Shallow forms may ionise in a larger cell, and are commonest in films with little Ga. We found no measured thermodynamic level or formation energy of this defect in an amorphous film, so those and their trends with composition are unchecked. In crystalline ZnO, r²SCAN makes H on an O site a shallow donor, as is observed. Five of hydrogen's harmonic wavenumbers in crystalline ZnO and In₂O₃ were 5.3% from measured ones in r²SCAN (root mean square, with the stretches' anharmonicity taken out), which just misses our bar of 5%. This defect's two were 8% low and 5% high. HSE06's gap of amorphous InGaZnO₄ is 21% under measured ones, and DD-PBE0's and HISS's are 8 to 9% over."], "members": [{"member": "In:Ga:Zn = 5:1:3, cooled at 10 K/ps", "note": "Over 12 of 18 sites, with a standard error of about 0.08.", "r²SCAN": 0.02, "HSE06": -0.13, "DD-PBE0": -0.46, "HISS": -0.59, "HSE06, relaxed": -0.16}, {"member": "In:Ga:Zn = 5:1:6, cooled at 10 K/ps", "note": "Over 19 of 21 sites, with a standard error of about 0.11.", "r²SCAN": -0.03, "HSE06": -0.22, "DD-PBE0": -0.56, "HISS": -0.7, "HSE06, relaxed": -0.25}], "agreement": {"margin": 0.15, "all methods": {"on_each_member's_sign": {"agree": 0, "disagree": 0, "too_close_to_tell": 2}, "on_each_pair's_order": {"agree": 0, "disagree": 0, "too_close_to_tell": 1}}, "HSE06 against r²SCAN": {"on_each_member's_sign": {"agree": 0, "disagree": 0, "too_close_to_tell": 2}, "on_each_pair's_order": {"agree": 0, "disagree": 0, "too_close_to_tell": 1}, "mean_difference": -0.17, "mean_absolute_difference_as_percent_of_the_mean_size": null, "mean_absolute_difference_in_changes_between_members_as_percent_of_their_mean_size": null}, "DD-PBE0 against r²SCAN": {"on_each_member's_sign": {"agree": 0, "disagree": 0, "too_close_to_tell": 2}, "on_each_pair's_order": {"agree": 0, "disagree": 0, "too_close_to_tell": 1}, "mean_difference": -0.505, "mean_absolute_difference_as_percent_of_the_mean_size": null, "mean_absolute_difference_in_changes_between_members_as_percent_of_their_mean_size": null}, "HISS against r²SCAN": {"on_each_member's_sign": {"agree": 0, "disagree": 0, "too_close_to_tell": 2}, "on_each_pair's_order": {"agree": 0, "disagree": 0, "too_close_to_tell": 1}, "mean_difference": -0.64, "mean_absolute_difference_as_percent_of_the_mean_size": null, "mean_absolute_difference_in_changes_between_members_as_percent_of_their_mean_size": null}, "HSE06, relaxed against r²SCAN": {"on_each_member's_sign": {"agree": 0, "disagree": 0, "too_close_to_tell": 2}, "on_each_pair's_order": {"agree": 0, "disagree": 0, "too_close_to_tell": 1}, "mean_difference": -0.2, "mean_absolute_difference_as_percent_of_the_mean_size": null, "mean_absolute_difference_in_changes_between_members_as_percent_of_their_mean_size": null}}}, {"quantity": "the mean over sites of the barrier of the lowest hop found at charge +1 (H moves among the metals), in eV", "methods_and_checks": ["Plane-wave PAW DFT, in periodic amorphous cells of about 72 metal atoms that a learned potential quenched and r²SCAN relaxed. r²SCAN found the structures, and the hybrids are single points there. DD-PBE0 has 1/ε∞ of exact exchange, and HISS is a double range-separated hybrid. \"HSE06, relaxed\" is no single point, but has each structure converged again in HSE06. At each charge DFT relaxed starting structures about the site, and for a full shell that stayed there a learned potential proposed more. The lowest form at the site was taken, which needn't be the lowest in the cell. Where hops were searched, it then settled, step by step, into any lower minimum that it reaches with its electrons kept, either over less than 0.2 eV or, if that minimum is no hop away, by a way no higher than its lowest hop. Values are for the settled form unless they say otherwise. Only forms with the H on metal were searched, and a hydroxyl beside trapped electrons may lie lower. Further electrons count as the defect's if a metal within 4.2 Å of the H has a good share of them, so their trap may be a new bond beside it. Some starts at −1 moved metals or an O by 1 to 3 Å to make room for one, and how fast such a form arises is unknown. The learned potential followed up only the first round of those starts, and only where that gave a new or lower form. A hop moves an O or H by over 1.5 Å to another site, or changes what an H is bonded to. It keeps any trapped electrons at every minimum and saddle on its way, and in r²SCAN has a barrier back of at least 0.15 eV. Its barrier is r²SCAN's highest saddle over the start, with no zero-point energy or correction for images. Where it has several, those within 0.1 eV of that one were tested too, and some lower ones, as where its prefactor is large. Its rate adds the waiting time over any of them that lengthens the wait by a quarter or more in some method. An untested one may still be the slowest. A rate is along that one way, and counts no time in any minimum but the start. A hop's end may fall further. A single hop may be undone, so these aren't the activation energies of diffusion. A hop is a site's lowest of its sort in r²SCAN, even where the defect would sooner ionise. A site has no value where none of that sort was converged, and may have none where its search suggests a lower one, so those that have one needn't be typical. Nor has it one in a method in which the hop is shallow, with a filled level at its start or a counted saddle over the conduction edge or within 0.3 eV of it. Two sites of a cell that give the same values, as where they lead to one form, count once. The methods share their sites, so they can agree on a difference that is only the sites' scatter, and the margin is only about one standard error of a difference. Against the RPA at the same structures, 36 barriers of defects with H were on average 12% lower in r²SCAN, and 7 to 8% in HSE06 and DD-PBE0, while HISS's scattered by 12%. For 24 of bare vacancies, the root mean square difference was 5% in HSE06 and DD-PBE0, 10% in r²SCAN and 14% in HISS. Converged again in cells eight times as large, in r²SCAN at the lower cutoff, 61 barriers moved by 0.10 eV (root mean square; 12% of their mean), and most where the defect rearranges the film widely. Nine more had saddles whose filled level lay over r²SCAN's conduction edge or within 0.3 eV of it, and at least four of those ionised. Even with their electrons kept at the defect, the nine fell by 25% on average (17% in HSE06 at those structures), and two by over 75%. We found no measured barrier or rate that is known to be this defect's, so these values are unchecked. Models of films' anneals and transistors' drift that were built on like calculations have missed their tests against measurements."], "members": [{"member": "In:Ga:Zn = 5:1:3, cooled at 10 K/ps", "note": "Over 14 of 18 sites, with a standard error of about 0.22. In r²SCAN the defect would probably ionise first at 5 of them.", "r²SCAN": 1.77, "HSE06": 1.79, "DD-PBE0": 1.8, "HISS": 1.88, "HSE06, relaxed": 1.79}, {"member": "In:Ga:Zn = 5:1:6, cooled at 10 K/ps", "note": "Over 14 of 21 sites, with a standard error of about 0.12. In r²SCAN the defect would probably ionise first at 1 of them.", "r²SCAN": 1.35, "HSE06": 1.37, "DD-PBE0": 1.37, "HISS": 1.42, "HSE06, relaxed": 1.37}], "agreement": {"margin": 0.32, "all methods": {"on_each_member's_sign": {"agree": 2, "disagree": 0}, "on_each_pair's_order": {"agree": 1, "disagree": 0}}, "HSE06 against r²SCAN": {"on_each_member's_sign": {"agree": 2, "disagree": 0}, "on_each_pair's_order": {"agree": 1, "disagree": 0}, "mean_difference": 0.02, "mean_absolute_difference_as_percent_of_the_mean_size": 1.3, "mean_absolute_difference_in_changes_between_members_as_percent_of_their_mean_size": 0.0}, "DD-PBE0 against r²SCAN": {"on_each_member's_sign": {"agree": 2, "disagree": 0}, "on_each_pair's_order": {"agree": 1, "disagree": 0}, "mean_difference": 0.025, "mean_absolute_difference_as_percent_of_the_mean_size": 1.6, "mean_absolute_difference_in_changes_between_members_as_percent_of_their_mean_size": 2.4}, "HISS against r²SCAN": {"on_each_member's_sign": {"agree": 2, "disagree": 0}, "on_each_pair's_order": {"agree": 1, "disagree": 0}, "mean_difference": 0.09, "mean_absolute_difference_as_percent_of_the_mean_size": 5.8, "mean_absolute_difference_in_changes_between_members_as_percent_of_their_mean_size": 9.5}, "HSE06, relaxed against r²SCAN": {"on_each_member's_sign": {"agree": 2, "disagree": 0}, "on_each_pair's_order": {"agree": 1, "disagree": 0}, "mean_difference": 0.02, "mean_absolute_difference_as_percent_of_the_mean_size": 1.3, "mean_absolute_difference_in_changes_between_members_as_percent_of_their_mean_size": 0.0}}}, {"quantity": "the mean over sites of log10 of the rate per second of the lowest hop found at charge +1 (H moves among the metals), at 400 °C", "methods_and_checks": ["Plane-wave PAW DFT, in periodic amorphous cells of about 72 metal atoms that a learned potential quenched and r²SCAN relaxed. r²SCAN found the structures, and the hybrids are single points there. DD-PBE0 has 1/ε∞ of exact exchange, and HISS is a double range-separated hybrid. \"HSE06, relaxed\" is no single point, but has each structure converged again in HSE06. At each charge DFT relaxed starting structures about the site, and for a full shell that stayed there a learned potential proposed more. The lowest form at the site was taken, which needn't be the lowest in the cell. Where hops were searched, it then settled, step by step, into any lower minimum that it reaches with its electrons kept, either over less than 0.2 eV or, if that minimum is no hop away, by a way no higher than its lowest hop. Values are for the settled form unless they say otherwise. Only forms with the H on metal were searched, and a hydroxyl beside trapped electrons may lie lower. Further electrons count as the defect's if a metal within 4.2 Å of the H has a good share of them, so their trap may be a new bond beside it. Some starts at −1 moved metals or an O by 1 to 3 Å to make room for one, and how fast such a form arises is unknown. The learned potential followed up only the first round of those starts, and only where that gave a new or lower form. A hop moves an O or H by over 1.5 Å to another site, or changes what an H is bonded to. It keeps any trapped electrons at every minimum and saddle on its way, and in r²SCAN has a barrier back of at least 0.15 eV. Its barrier is r²SCAN's highest saddle over the start, with no zero-point energy or correction for images. Where it has several, those within 0.1 eV of that one were tested too, and some lower ones, as where its prefactor is large. Its rate adds the waiting time over any of them that lengthens the wait by a quarter or more in some method. An untested one may still be the slowest. A rate is along that one way, and counts no time in any minimum but the start. A hop's end may fall further. A single hop may be undone, so these aren't the activation energies of diffusion. A hop is a site's lowest of its sort in r²SCAN, even where the defect would sooner ionise. A site has no value where none of that sort was converged, and may have none where its search suggests a lower one, so those that have one needn't be typical. Nor has it one in a method in which the hop is shallow, with a filled level at its start or a counted saddle over the conduction edge or within 0.3 eV of it. Rates are from harmonic transition-state theory with quantum modes and no thermal expansion, times Skodje and Truhlar's tunnelling factor for a parabolic barrier. A prefactor is one saddle's rate divided by exp(−barrier/kT), so it includes the zero-point energy, which the barrier leaves out. Every method's rate has r²SCAN's prefactor, in which any other mode within 15 cm⁻¹ of zero counts as 15. Two sites of a cell that give the same values, as where they lead to one form, count once. The methods share their sites, so they can agree on a difference that is only the sites' scatter, and the margin is only about one standard error of a difference. Against the RPA at the same structures, 36 barriers of defects with H were on average 12% lower in r²SCAN, and 7 to 8% in HSE06 and DD-PBE0, while HISS's scattered by 12%. For 24 of bare vacancies, the root mean square difference was 5% in HSE06 and DD-PBE0, 10% in r²SCAN and 14% in HISS. Converged again in cells eight times as large, in r²SCAN at the lower cutoff, 61 barriers moved by 0.10 eV (root mean square; 12% of their mean), and most where the defect rearranges the film widely. Nine more had saddles whose filled level lay over r²SCAN's conduction edge or within 0.3 eV of it, and at least four of those ionised. Even with their electrons kept at the defect, the nine fell by 25% on average (17% in HSE06 at those structures), and two by over 75%. We found no measured barrier or rate that is known to be this defect's, so these values are unchecked. Models of films' anneals and transistors' drift that were built on like calculations have missed their tests against measurements."], "members": [{"member": "In:Ga:Zn = 5:1:3, cooled at 10 K/ps", "note": "Over 14 of 18 sites, with a standard error of about 1.57. In r²SCAN the defect would probably ionise first at 5 of them.", "r²SCAN": 0.1, "HSE06": -0.1, "DD-PBE0": -0.1, "HISS": -0.8, "HSE06, relaxed": -0.1}, {"member": "In:Ga:Zn = 5:1:6, cooled at 10 K/ps", "note": "Over 14 of 21 sites, with a standard error of about 0.96. In r²SCAN the defect would probably ionise first at 1 of them.", "r²SCAN": 2.7, "HSE06": 2.6, "DD-PBE0": 2.6, "HISS": 2.3, "HSE06, relaxed": 2.6}], "agreement": {"margin": 2.22, "all methods": {"on_each_member's_sign": {"agree": 1, "disagree": 0, "too_close_to_tell": 1}, "on_each_pair's_order": {"agree": 1, "disagree": 0}}, "HSE06 against r²SCAN": {"on_each_member's_sign": {"agree": 1, "disagree": 0, "too_close_to_tell": 1}, "on_each_pair's_order": {"agree": 1, "disagree": 0}, "mean_difference": -0.15, "mean_absolute_difference_as_percent_of_the_mean_size": null, "mean_absolute_difference_in_changes_between_members_as_percent_of_their_mean_size": 3.8}, "DD-PBE0 against r²SCAN": {"on_each_member's_sign": {"agree": 1, "disagree": 0, "too_close_to_tell": 1}, "on_each_pair's_order": {"agree": 1, "disagree": 0}, "mean_difference": -0.15, "mean_absolute_difference_as_percent_of_the_mean_size": null, "mean_absolute_difference_in_changes_between_members_as_percent_of_their_mean_size": 3.8}, "HISS against r²SCAN": {"on_each_member's_sign": {"agree": 1, "disagree": 0, "too_close_to_tell": 1}, "on_each_pair's_order": {"agree": 1, "disagree": 0}, "mean_difference": -0.65, "mean_absolute_difference_as_percent_of_the_mean_size": null, "mean_absolute_difference_in_changes_between_members_as_percent_of_their_mean_size": 19.2}, "HSE06, relaxed against r²SCAN": {"on_each_member's_sign": {"agree": 1, "disagree": 0, "too_close_to_tell": 1}, "on_each_pair's_order": {"agree": 1, "disagree": 0}, "mean_difference": -0.15, "mean_absolute_difference_as_percent_of_the_mean_size": null, "mean_absolute_difference_in_changes_between_members_as_percent_of_their_mean_size": 3.8}}}, {"quantity": "the mean over sites of the barrier of the lowest hop found at charge +1 (from H on metal to a hydroxyl), in eV", "methods_and_checks": ["Plane-wave PAW DFT, in periodic amorphous cells of about 72 metal atoms that a learned potential quenched and r²SCAN relaxed. r²SCAN found the structures, and the hybrids are single points there. DD-PBE0 has 1/ε∞ of exact exchange, and HISS is a double range-separated hybrid. \"HSE06, relaxed\" is no single point, but has each structure converged again in HSE06. At each charge DFT relaxed starting structures about the site, and for a full shell that stayed there a learned potential proposed more. The lowest form at the site was taken, which needn't be the lowest in the cell. Where hops were searched, it then settled, step by step, into any lower minimum that it reaches with its electrons kept, either over less than 0.2 eV or, if that minimum is no hop away, by a way no higher than its lowest hop. Values are for the settled form unless they say otherwise. Only forms with the H on metal were searched, and a hydroxyl beside trapped electrons may lie lower. Further electrons count as the defect's if a metal within 4.2 Å of the H has a good share of them, so their trap may be a new bond beside it. Some starts at −1 moved metals or an O by 1 to 3 Å to make room for one, and how fast such a form arises is unknown. The learned potential followed up only the first round of those starts, and only where that gave a new or lower form. A hop moves an O or H by over 1.5 Å to another site, or changes what an H is bonded to. It keeps any trapped electrons at every minimum and saddle on its way, and in r²SCAN has a barrier back of at least 0.15 eV. Its barrier is r²SCAN's highest saddle over the start, with no zero-point energy or correction for images. Where it has several, those within 0.1 eV of that one were tested too, and some lower ones, as where its prefactor is large. Its rate adds the waiting time over any of them that lengthens the wait by a quarter or more in some method. An untested one may still be the slowest. A rate is along that one way, and counts no time in any minimum but the start. A hop's end may fall further. A single hop may be undone, so these aren't the activation energies of diffusion. A hop is a site's lowest of its sort in r²SCAN, even where the defect would sooner ionise. A site has no value where none of that sort was converged, and may have none where its search suggests a lower one, so those that have one needn't be typical. Nor has it one in a method in which the hop is shallow, with a filled level at its start or a counted saddle over the conduction edge or within 0.3 eV of it. Two sites of a cell that give the same values, as where they lead to one form, count once. The methods share their sites, so they can agree on a difference that is only the sites' scatter, and the margin is only about one standard error of a difference. Against the RPA at the same structures, 36 barriers of defects with H were on average 12% lower in r²SCAN, and 7 to 8% in HSE06 and DD-PBE0, while HISS's scattered by 12%. For 24 of bare vacancies, the root mean square difference was 5% in HSE06 and DD-PBE0, 10% in r²SCAN and 14% in HISS. Converged again in cells eight times as large, in r²SCAN at the lower cutoff, 61 barriers moved by 0.10 eV (root mean square; 12% of their mean), and most where the defect rearranges the film widely. Nine more had saddles whose filled level lay over r²SCAN's conduction edge or within 0.3 eV of it, and at least four of those ionised. Even with their electrons kept at the defect, the nine fell by 25% on average (17% in HSE06 at those structures), and two by over 75%. We found no measured barrier or rate that is known to be this defect's, so these values are unchecked. Models of films' anneals and transistors' drift that were built on like calculations have missed their tests against measurements."], "members": [{"member": "In:Ga:Zn = 5:1:3, cooled at 10 K/ps", "note": "Over 15 of 18 sites, with a standard error of about 0.07. In r²SCAN the defect would probably ionise first at 4 of them.", "r²SCAN": 1.25, "HSE06": 1.31, "DD-PBE0": 1.33, "HISS": 1.56, "HSE06, relaxed": 1.32}, {"member": "In:Ga:Zn = 5:1:6, cooled at 10 K/ps", "note": "Over 19 of 21 sites, with a standard error of about 0.07. In r²SCAN the defect would probably ionise first at 1 of them.", "r²SCAN": 1.03, "HSE06": 1.1, "DD-PBE0": 1.12, "HISS": 1.34, "HSE06, relaxed": 1.1}], "agreement": {"margin": 0.1, "all methods": {"on_each_member's_sign": {"agree": 2, "disagree": 0}, "on_each_pair's_order": {"agree": 1, "disagree": 0}}, "HSE06 against r²SCAN": {"on_each_member's_sign": {"agree": 2, "disagree": 0}, "on_each_pair's_order": {"agree": 1, "disagree": 0}, "mean_difference": 0.065, "mean_absolute_difference_as_percent_of_the_mean_size": 5.7, "mean_absolute_difference_in_changes_between_members_as_percent_of_their_mean_size": 4.5}, "DD-PBE0 against r²SCAN": {"on_each_member's_sign": {"agree": 2, "disagree": 0}, "on_each_pair's_order": {"agree": 1, "disagree": 0}, "mean_difference": 0.085, "mean_absolute_difference_as_percent_of_the_mean_size": 7.5, "mean_absolute_difference_in_changes_between_members_as_percent_of_their_mean_size": 4.5}, "HISS against r²SCAN": {"on_each_member's_sign": {"agree": 2, "disagree": 0}, "on_each_pair's_order": {"agree": 1, "disagree": 0}, "mean_difference": 0.31, "mean_absolute_difference_as_percent_of_the_mean_size": 27.2, "mean_absolute_difference_in_changes_between_members_as_percent_of_their_mean_size": 0.0}, "HSE06, relaxed against r²SCAN": {"on_each_member's_sign": {"agree": 2, "disagree": 0}, "on_each_pair's_order": {"agree": 1, "disagree": 0}, "mean_difference": 0.07, "mean_absolute_difference_as_percent_of_the_mean_size": 6.1, "mean_absolute_difference_in_changes_between_members_as_percent_of_their_mean_size": 0.0}}}, {"quantity": "the mean over sites of log10 of the rate per second of the lowest hop found at charge +1 (from H on metal to a hydroxyl), at 400 °C", "methods_and_checks": ["Plane-wave PAW DFT, in periodic amorphous cells of about 72 metal atoms that a learned potential quenched and r²SCAN relaxed. r²SCAN found the structures, and the hybrids are single points there. DD-PBE0 has 1/ε∞ of exact exchange, and HISS is a double range-separated hybrid. \"HSE06, relaxed\" is no single point, but has each structure converged again in HSE06. At each charge DFT relaxed starting structures about the site, and for a full shell that stayed there a learned potential proposed more. The lowest form at the site was taken, which needn't be the lowest in the cell. Where hops were searched, it then settled, step by step, into any lower minimum that it reaches with its electrons kept, either over less than 0.2 eV or, if that minimum is no hop away, by a way no higher than its lowest hop. Values are for the settled form unless they say otherwise. Only forms with the H on metal were searched, and a hydroxyl beside trapped electrons may lie lower. Further electrons count as the defect's if a metal within 4.2 Å of the H has a good share of them, so their trap may be a new bond beside it. Some starts at −1 moved metals or an O by 1 to 3 Å to make room for one, and how fast such a form arises is unknown. The learned potential followed up only the first round of those starts, and only where that gave a new or lower form. A hop moves an O or H by over 1.5 Å to another site, or changes what an H is bonded to. It keeps any trapped electrons at every minimum and saddle on its way, and in r²SCAN has a barrier back of at least 0.15 eV. Its barrier is r²SCAN's highest saddle over the start, with no zero-point energy or correction for images. Where it has several, those within 0.1 eV of that one were tested too, and some lower ones, as where its prefactor is large. Its rate adds the waiting time over any of them that lengthens the wait by a quarter or more in some method. An untested one may still be the slowest. A rate is along that one way, and counts no time in any minimum but the start. A hop's end may fall further. A single hop may be undone, so these aren't the activation energies of diffusion. A hop is a site's lowest of its sort in r²SCAN, even where the defect would sooner ionise. A site has no value where none of that sort was converged, and may have none where its search suggests a lower one, so those that have one needn't be typical. Nor has it one in a method in which the hop is shallow, with a filled level at its start or a counted saddle over the conduction edge or within 0.3 eV of it. Rates are from harmonic transition-state theory with quantum modes and no thermal expansion, times Skodje and Truhlar's tunnelling factor for a parabolic barrier. A prefactor is one saddle's rate divided by exp(−barrier/kT), so it includes the zero-point energy, which the barrier leaves out. Every method's rate has r²SCAN's prefactor, in which any other mode within 15 cm⁻¹ of zero counts as 15. Two sites of a cell that give the same values, as where they lead to one form, count once. The methods share their sites, so they can agree on a difference that is only the sites' scatter, and the margin is only about one standard error of a difference. Against the RPA at the same structures, 36 barriers of defects with H were on average 12% lower in r²SCAN, and 7 to 8% in HSE06 and DD-PBE0, while HISS's scattered by 12%. For 24 of bare vacancies, the root mean square difference was 5% in HSE06 and DD-PBE0, 10% in r²SCAN and 14% in HISS. Converged again in cells eight times as large, in r²SCAN at the lower cutoff, 61 barriers moved by 0.10 eV (root mean square; 12% of their mean), and most where the defect rearranges the film widely. Nine more had saddles whose filled level lay over r²SCAN's conduction edge or within 0.3 eV of it, and at least four of those ionised. Even with their electrons kept at the defect, the nine fell by 25% on average (17% in HSE06 at those structures), and two by over 75%. We found no measured barrier or rate that is known to be this defect's, so these values are unchecked. Models of films' anneals and transistors' drift that were built on like calculations have missed their tests against measurements."], "members": [{"member": "In:Ga:Zn = 5:1:3, cooled at 10 K/ps", "note": "Over 15 of 18 sites, with a standard error of about 0.55. In r²SCAN the defect would probably ionise first at 4 of them.", "r²SCAN": 4.6, "HSE06": 4.1, "DD-PBE0": 4.0, "HISS": 2.3, "HSE06, relaxed": 4.1}, {"member": "In:Ga:Zn = 5:1:6, cooled at 10 K/ps", "note": "Over 19 of 21 sites, with a standard error of about 0.51. In r²SCAN the defect would probably ionise first at 1 of them.", "r²SCAN": 6.0, "HSE06": 5.5, "DD-PBE0": 5.4, "HISS": 3.7, "HSE06, relaxed": 5.5}], "agreement": {"margin": 0.77, "all methods": {"on_each_member's_sign": {"agree": 2, "disagree": 0}, "on_each_pair's_order": {"agree": 1, "disagree": 0}}, "HSE06 against r²SCAN": {"on_each_member's_sign": {"agree": 2, "disagree": 0}, "on_each_pair's_order": {"agree": 1, "disagree": 0}, "mean_difference": -0.5, "mean_absolute_difference_as_percent_of_the_mean_size": 9.4, "mean_absolute_difference_in_changes_between_members_as_percent_of_their_mean_size": 0.0}, "DD-PBE0 against r²SCAN": {"on_each_member's_sign": {"agree": 2, "disagree": 0}, "on_each_pair's_order": {"agree": 1, "disagree": 0}, "mean_difference": -0.6, "mean_absolute_difference_as_percent_of_the_mean_size": 11.3, "mean_absolute_difference_in_changes_between_members_as_percent_of_their_mean_size": 0.0}, "HISS against r²SCAN": {"on_each_member's_sign": {"agree": 2, "disagree": 0}, "on_each_pair's_order": {"agree": 1, "disagree": 0}, "mean_difference": -2.3, "mean_absolute_difference_as_percent_of_the_mean_size": 43.4, "mean_absolute_difference_in_changes_between_members_as_percent_of_their_mean_size": 0.0}, "HSE06, relaxed against r²SCAN": {"on_each_member's_sign": {"agree": 2, "disagree": 0}, "on_each_pair's_order": {"agree": 1, "disagree": 0}, "mean_difference": -0.5, "mean_absolute_difference_as_percent_of_the_mean_size": 9.4, "mean_absolute_difference_in_changes_between_members_as_percent_of_their_mean_size": 0.0}}}]}